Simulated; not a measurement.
{"formula": "MgRhTe", "space_group": "F-43m", "property": "relaxed structure and formation energy", "method": {"name": "r²SCAN", "program": "our DFT code", "known_error": "On compounds other than oxides and halides in our tests, it missed measured formation enthalpies by 0.06 eV per atom and volumes by 1.6% on average. Its competing phases and elements may have used any of our builds. Put on one zero, their energies agreed within 0.13 meV per atom in nine of ten, but about one magnetic run in fifty ended in another state."}, "notes": ["A learned potential took the relaxation's first steps, and DFT finished it. No distortion of lower symmetry was looked for, except any that an order of spins or orbitals brings, so the crystal may be unstable against one.", "The values with spin–orbit coupling rest on a further run, with no atom moved. All the others leave it out. In our tests on six compounds, our DFT code and VASP differed by 0.01 eV per atom on average in the coupling's effect on the formation energy.", "The hull is built from a list of measured and predicted phases of these elements, in the same method. Most of those were relaxed by a learned potential and then loosely by DFT, which in a few left the potential's cell as it was.", "In our tests the cohesive energies of 22 transition metals missed by 0.4 eV per atom on average, and a compound carries its elements' errors in proportion.", "The states at the Fermi level are averaged over about 0.1 eV.", "The formation energy is relative to hcp Mg, fcc Rh and trigonal Te.", "Our list of phases has no other structure of this formula, so none was compared."], "values": {"formation_energy_eV_per_atom": -0.6, "energy_above_hull_meV_per_atom": 107, "cohesive_energy_eV_per_atom": 3.74, "band_gap_eV": 0.0, "states_at_fermi_level_per_eV_per_atom": 0.49, "unenhanced_sommerfeld_coefficient_mJ_per_K2_per_mol_of_atoms": 1.16, "density_g_per_cm3": 7.04, "volume_Å3_per_atom": 20.03, "magnetic_order": "none", "formation_energy_with_spin_orbit_eV_per_atom": -0.589, "band_gap_with_spin_orbit_eV": 0.0, "states_at_fermi_level_with_spin_orbit_per_eV_per_atom": 0.5, "dimensions_of_bonding": 3, "is_polar": false, "nearest_neighbours_Å": {"Mg–Rh": 2.69, "Rh–Te": 2.69}, "neighbours": {"Mg": "4 Rh at 2.69 Å and 6 Te at 3.11 Å", "Rh": "4 Mg at 2.69 Å and 4 Te at 2.69 Å [RhTe₄ tetrahedron]", "Te": "4 Rh at 2.69 Å and 6 Mg at 3.11 Å"}, "lowest_mixture_of_other_formulas": [{"formula": "MgTe", "space_group": "P6_3mc", "share_of_atoms": 0.667, "formation_energy_eV_per_atom": -1.061, "structure_is_from": "the Materials Project"}, {"formula": "Rh", "share_of_atoms": 0.333}], "energy_above_that_mixture_meV_per_atom": 107}, "structure": {"cell": {"a": 6.218}, "sites": [["Mg", "4a", 0, 0, 0], ["Rh", "4c", 0.25, 0.25, 0.25], ["Te", "4b", 0.5, 0.5, 0.5]], "relaxed_in": "r²SCAN", "before_relaxation": {"source": "a calculated one from the Alexandria database", "space_group": "F-43m", "cell": {"a": 6.278}, "sites": [["Mg", "4a", 0, 0, 0], ["Rh", "4c", 0.25, 0.25, 0.25], ["Te", "4b", 0.5, 0.5, 0.5]]}}, "notes_on_the_results": {"notes": ["Through its 6 Te, Mg shares faces with 4 Rh, edges with 12 Mg, and corners with 6 Mg (Mg–Te–Mg 180°) and 12 Rh. Through its 4 Te, Rh shares faces with 4 Mg, and corners with 12 Mg and 12 Rh (Rh–Te–Rh 109°).", "No lower state came from starting with parallel or opposed spins."]}, "run_times": {"relaxation_and_ground_state": ["The learned potential PET-MAD, first guess at the structure, which DFT may not use (3 atoms): 12 s on 4 vCPUs (AMD EPYC).", "Our DFT code, r²SCAN single point, 7 runs: from 3 s (3 atoms, 6×6×6 k-mesh, spin-polarised) to 11 s (6 atoms, 256 k-points, spin-polarised, light settings) on 4 vCPUs (AMD EPYC), summing to 48 s.", "Our DFT code, r²SCAN relaxation, 2 runs (3 atoms): 9 s (9×9×9 k-mesh, 3 steps) and 18 s (15×15×15 k-mesh, 4 steps) on 4 vCPUs (AMD EPYC).", "Our DFT code, r²SCAN single point with band energies (3 atoms, 9×9×9 k-mesh, bands at 132 k-points): 9 s on 4 vCPUs (AMD EPYC).", "Our DFT code, r²SCAN single point with density of states (3 atoms, 13×13×13 k-mesh): 10 s on 4 vCPUs (AMD EPYC).", "Our DFT code, r²SCAN+SOC single point with density of states (3 atoms, 13×13×13 k-mesh): 10 s on 16 vCPUs (AMD EPYC).", "Together these used 9.7 vCPU-minutes."]}}